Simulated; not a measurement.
{"formula": "Ba2MgAu", "space_group": "R3m", "property": "Bader charges", "method": {"name": "r²SCAN+rVV10, with Bader's analysis of the density", "program": "our DFT code", "known_error": "In our tests on over 100 crystals, our DFT code's and VASP's mean charges of an element differed by 0.01 e in the median, and by about 0.3 e at most, in perchlorates, where our DFT code's match a calculation with all the electrons."}, "notes": ["A Bader charge is not an oxidation state: in a salt it's usually smaller, and in an alloy it also counts how the atoms share the space.", "Our own script averages the atoms' charges, and gives any maximum of the density on a bond between two like atoms of a non-metal or metalloid to those atoms.", "Electrons between the atoms, as in an electride, count as an atom's unless the density has a maximum there.", "The values leave out spin–orbit coupling."], "values": {"mean_charges_e": {"Ba": 0.8, "Mg": 0.85, "Au": -2.44}, "mean_basin_volumes_Å3": {"Ba": 47.9, "Mg": 19.3, "Au": 50.1}}, "structure": {"cell": {"a": 4.76, "c": 25.268}, "sites": [["Ba", "3a", 0, 0, 0], ["Ba", "3a", 0, 0, 0.1794], ["Mg", "3a", 0, 0, 0.4226], ["Au", "3a", 0, 0, 0.7573]], "relaxed_in": "r²SCAN+rVV10", "starting_structure": "a calculated one from the Alexandria database"}, "ground_state": {"method": "r²SCAN+rVV10", "program": "our DFT code", "energy_above_hull_meV_per_atom": 47, "magnetic_order": "antiferromagnetic"}, "notes_on_the_results": {"notes": ["The remaining notes are on the crystal's structure and ground state.", "Each spin is spread over several atoms or lies between them. The spin density's absolute value adds up to 0.95 μB per formula unit, and the moments within atomic spheres, without their signs, to 0.04. The state that counts as parallel spins has a net moment of 0.21 μB per formula unit, though part of that state's own spin density is opposed, so that its absolute value adds up to 0.90. DFT often gives a metal weak moments that the real one lacks, so this one's may not be real."]}, "run_times": {"this_property": ["Our DFT code, r²SCAN+rVV10 single point with Bader charges (8 atoms, 675 k-points, spin-polarised): 27 min on 4 vCPUs (Intel Xeon).", "Our DFT code, r²SCAN+rVV10 single point with Bader charges (8 atoms, 675 k-points, spin-polarised): 6.8 min on 16 vCPUs (Intel Xeon).", "Together these used 3.6 vCPU-hours."]}}